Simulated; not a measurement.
{"formula": "TlAgTcBr6", "space_group": "P312", "property": "Bader charges", "method": {"name": "r²SCAN+rVV10, with Bader's analysis of the density", "program": "our DFT code", "known_error": "In our tests on over 100 crystals, our DFT code's and VASP's mean charges of an element differed by 0.01 e in the median, and by about 0.3 e at most, in perchlorates, where our DFT code's match a calculation with all the electrons."}, "notes": ["A Bader charge is not an oxidation state: in a salt it's usually smaller, and in an alloy it also counts how the atoms share the space.", "Our own script averages the atoms' charges, and gives any maximum of the density on a bond between two like atoms of a non-metal or metalloid to those atoms.", "The values leave out spin–orbit coupling.", "The remaining notes are on the crystal's structure and ground state.", "Without a U, the gap in r²SCAN+rVV10 of a compound with moments on an open d shell can be several times too narrow.", "r²SCAN+rVV10 can choose the wrong magnetic order, or give one to a crystal that really has none."], "caution": "The crystal's structure or ground state is in some doubt; see the notes after the results.", "structure": {"cell": {"a": 7.058, "c": 6.655}, "sites": [["Tl", "1a", 0, 0, 0], ["Ag", "1d", "1/3", "2/3", 0.5], ["Tc", "1f", "2/3", "1/3", 0.5], ["Br", "6l", 0.387, 0.0338, 0.7211]], "relaxed_in": "r²SCAN+rVV10", "starting_structure": "a calculated one from the Alexandria database"}, "values": {"mean_charges_e": {"Tl": 0.72, "Ag": 0.54, "Tc": 1.42, "Br": -0.45}, "mean_basin_volumes_Å3": {"Tl": 32.0, "Ag": 20.3, "Tc": 14.0, "Br": 35.8}}, "ground_state": {"method": "r²SCAN+rVV10", "program": "our DFT code", "energy_above_hull_meV_per_atom": 64, "magnetic_order": "antiferromagnetic"}, "notes_on_the_results": {"notes": ["The basins leave out 2% of the cell, where the density is under 0.001 electrons per bohr³.", "The remaining notes are on the crystal's structure and ground state.", "In its magnetic order, a distortion strains the crystal by up to 0.9% and shifts atoms by up to 0.03 Å, which is averaged out in the structure that is given."]}, "run_times": {"this_property": ["Our DFT code, r²SCAN+rVV10 single point with Bader charges (18 atoms, 96 k-points, spin-polarised): 76 s on 16 vCPUs (Intel Xeon)."]}}